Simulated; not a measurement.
{"step": "MoOCl3* → MoCl3* + O*", "covered_by": "O*, 12 in the cell, or 10.7 a nm²", "face": "Mo(110)", "about": "Part of a network of reactions for the thermal atomic layer deposition of Mo on itself. The slab was cut from the crystal at rev-vdW-DF2's lattice (a = 3.149 Å), and is 6.7 Å thick, with its lowest 50% of atoms held. In rev-vdW-DF2's tests of this slab with Cl, CO and an adatom, a finer k-mesh than the energies' moved an energy of adsorption by up to 0.03 eV (1.5%), a wider cell (where the site was the same) by 0.02 eV (0.8%), and more held layers by 0.02 eV (0.9%), where the percentages are of those energies' mean size. ", "method": "Plane-wave PAW DFT in our DFT code. rev-vdW-DF2 made the structures and vibrations, from starts that learned potentials proposed, and r²SCAN+rVV10, optB88-vdW and RPBE are single points on those structures. optB88-vdW is close kin to rev-vdW-DF2, so their agreement shows little. RPBE has no dispersion, so it binds large fragments too weakly, to the slab and to each other. A star marks what is adsorbed. Energies are electronic, with no zero-point energy unless they say so. PET-MAD ran with D3 dispersion. The slab is Mo64, with its lowest 32 atoms held, in a cell of 1.12 nm² by 25 Å, with a dipole correction. Its k-mesh is 2×2 shifted for structures and 3×3 for energies, which are extrapolated from a Gaussian smearing of 0.2 eV. Each energy had a search for lower electronic states. rev-vdW-DF2's also tested for a magnet, and the other methods have spin only where it found one. In a bond or a structure the slab's atoms are marked (s) and the layer's (l), and z is from the slab's highest atom under the layer alone. Atoms count as bonded within 1.22 times the sum of their covalent radii plus 0.1 Å, and hollows of different stacking aren't told apart. Wavenumbers are with the slab held still, so by the reduced mass the stretch of a bond to one of its atoms is too low, by up to about half where that atom is much the lighter. The layer is held still too, so the stretch of a heavy atom's bond to one of its light atoms can be several times too low. The layer's copies are spectators, and whatever the equation names is added to them. Every structure has that same count, which stay whole on the slab but are arranged anew, and its energy is taken against the layer alone, as its own search arranged it, which needn't be the lowest way. What is added can squeeze the spectators into the rest of a small cell, which can cost more than on a wide face at this coverage. Only a metal atom that is added, bare or in a complex, may bond to spectators, and not if one of its ligands is their like. Any other bond to one counts as another species, and so as another step. Whether such a layer would form, or last at a process's temperature, isn't tested here. Each reactant and product is at its lowest found, in a cell of its own with the whole layer. But MoOCl3* was sought by landing the free molecule, so a lower form may lie behind a barrier. A path may pass through such a form, and the values still count from the given one.", "the_layer_alone_in_rev-vdW-DF2": {"copies_by_their_bonds": {"O to 3 Mo": 11, "O to 4 Mo": 1}}, "search": "The learned potential PET-MAD began 18 scans and 40 guesses with the bonds half made, tried tops in 64 further arrangements of the spectators, and refined the lowest. Another search began from a low pose of MoOCl3* that DFT had relaxed, and DFT also tried pulling that apart. DFT tried only the lowest few paths, and a lower one may exist. Moves between sites, of the spectators too, are taken to be faster than the step.", "known_errors": ["Against 15 barriers of small molecules on Ru, Rh, Ir and NiAl, derived from measurements (three are those of functionals that match molecular beams, one of them RPBE), the mean absolute error was 0.41 eV (46% of the mean size) in rev-vdW-DF2, 0.50 (55%) in r²SCAN+rVV10, 0.35 (39%) in optB88-vdW and 0.16 (18%) in RPBE. On average rev-vdW-DF2 put the 7 from the gas 0.56 eV (77%) too low, the 5 splittings on the surface 0.29 eV (31%) too low and the 3 recombinations 0.28 eV (22%) too high. In rev-vdW-DF2, 29 differences between them of over 0.2 eV (0.87 on average) were 58% off, and 86% had the right sign. So rev-vdW-DF2 missed our pass mark (0.2 eV and 25%, with differences under 50% off and 85% right in sign). RPBE met it. Trends between faces are barely tested. No measured case had a halogen, a precursor or a large ligand, or was on Mo or a silicide.", "In all 26 whole reactions that were checked against tabulated enthalpies (of metal halides, carbonyls and RuO₄), all four methods put the way from the gaseous precursor to the film too far uphill, by a mean 1.6 to 1.9 eV a molecule (47% to 57% of the mean size). Their spread doesn't show this error, and how it's shared among the steps is unknown.", "That check is of clean faces. Among spectators only two values were checked, water's binding among O on Ru and CO's barrier to burning among O on Rh (with 0.44 of a layer, against the measured 0.5), and the mean absolute error was 0.18 eV (20% of the mean size) in rev-vdW-DF2, 0.33 (37%) in r²SCAN+rVV10, 0.18 (21%) in optB88-vdW and 0.27 (30%) in RPBE. These are too few for a pass.", "A lower arrangement may exist. A fragment that is no step's reactant has seldom had such a start.", "Of 161 random states and tops on covered faces, a search twice as long from another seed found one lower by over 0.1 eV for 29 (18%), by 1.12 eV at most, and only a higher one for 25. It found one for 1 of the 2 that had none.", "In 14 random cases with no spin in the narrower cells, VASP's r²SCAN+rVV10 gave the saddles' heights over their two ends within 0.008 eV of this program's on average (1.0% of their mean size), and 0.04 eV at worst."], "outcome": "On the lowest proposed path DFT couldn't converge this step's saddle, so the barrier is only an estimate, which may be too high or too low. The top is no stationary point: DFT relaxed it with its reacting coordinates held where PET-MAD's path was highest, and with springs on any other bond within the adsorbate that was about to part. ", "top_above_the_reactants_eV": {"clean": {"rev-vdW-DF2": 0.57, "r²SCAN+rVV10": 0.62, "optB88-vdW": 0.53, "RPBE": 0.46}}, "top_above_the_free_molecule_eV": {"clean": {"rev-vdW-DF2": -4.8, "r²SCAN+rVV10": -5.2, "optB88-vdW": -4.75, "RPBE": -2.72}}, "entrance": "PET-MAD pressed the molecule through the layer onto the slab and lifted it off in several ways, and DFT relaxed only the highest point of the lowest one or two, with the height of its centre held and springs that keep its bonds from stretching far, which can raise it. A point whose layer then moved by over 0.8 Å is passed over, so the easiest way in may be lower. It lay 2.7 Å from the slab, and at -0.32 eV against the free molecule in rev-vdW-DF2. So no clear barrier over the gas was seen, but the potential may hide one further in. In rev-vdW-DF2 it takes 0.6 eV/Å to hold it there, so it's on a steep slope, and the top lies elsewhere.", "in_rev-vdW-DF2": {"apart": {"MoOCl3*": "Mo to 4 Mo; Cl to 3 Mo; Cl to 2 Mo; O to 3 Mo", "O*": "O to 3 Mo"}, "at_the_top": {"bonds_to_the_slab_Å": {"Mo1–Mo(s)": [2.65, 2.74, 2.76], "Cl2–Mo(s)": [2.65, 2.74], "Cl4–Mo(s)": [2.65], "O5–Mo(s)": [2.01, 2.02, 2.04]}, "own_bonds_Å": {"Mo1–Cl2": 2.35, "Mo1–Cl3": 2.24, "Mo1–Cl4": 2.34}, "bader_charge_e": -1.27, "bader_charges_e": {"Mo1": 1.08, "Cl2": -0.46, "Cl3": -0.39, "Cl4": -0.47, "O5": -1.04}, "work_function_eV": {"the_layer_alone": 5.94, "with_it": 5.54}, "wavenumbers_cm-1": "87i 54 89 98 117 131 139 147 160 293 346 396 399 466 508", "to_the_nearest_spectators_Å": ["O5–O(l) 2.53", "Mo1–O(l) 3.04", "Cl2–O(l) 3.06"], "structure_Å": "Mo1 0.00 0.00 2.10; Cl2 2.35 -0.15 2.11; Cl3 -0.67 -1.56 3.57; Cl4 -1.31 1.91 2.39; O5 1.26 2.32 1.11; Mo(s) -0.35 -1.71 -0.04; Mo(s) -1.42 0.77 0.00; Mo(s) 1.34 0.76 -0.17; Mo(s) 2.38 -1.77 -0.10; Mo(s) -0.04 3.40 0.02; Mo(s) 2.67 3.42 0.12; O(l) 1.30 4.84 0.91; O(l) -2.87 -0.16 1.12; O(l) 3.71 -2.70 1.09"}}, "doubts": ["Some of these results are doubtful; see the notes after them."], "notes_on_the_results": {"doubts": ["In rev-vdW-DF2 1 of 6 starts of MoOCl3* didn't stay as they were. The lowest of those became MoOCl2* + Cl*, 0.58 eV above the given state, which may be short-lived.", "On PET-MAD 14 of 56 starts of MoOCl3* broke up, so it may split where it reaches the slab, as most of those starts put it in a ready hole in the layer. Its state is only the lowest that stayed whole.", "In MoOCl3* one Mo–Cl bond is 2.95 Å, against another's 2.27, so that ligand has nearly left.", "In rev-vdW-DF2 1 of 5 starts of MoOCl3* on the clean face didn't stay as they were. The lowest of those became MoOCl2* + Cl*, 0.23 eV below the given state, which may be short-lived.", "On PET-MAD 60 of 64 starts of MoOCl3* on the clean face broke up, so it may split as it lands. Its state is only the lowest that stayed whole."]}, "run_times": ["a search for a fragment's layers with the learned potential PET-MAD (89 atoms): 1,288 s on 16 vCPUs (AMD EPYC).", "anneals by molecular dynamics, and relaxations with a learned potential, and not DFT (76 atoms): 125 s on one shared H100.", "relaxations with a learned potential, and not DFT (76 atoms): 2 s on one shared H100.", "rev-vdW-DF2 relaxation of a slab in our DFT code, 5 runs (76 atoms): 40 to 62 s each on 16 vCPUs (AMD EPYC).", "rev-vdW-DF2 single point on a slab in our DFT code, with a search for lower electronic states, 4 runs (76 to 81 atoms): 20 to 328 s each on 16 vCPUs (AMD EPYC).", "a search for a fragment's poses with the learned potential PET-MAD (69 atoms): 358 s on 16 vCPUs (AMD EPYC).", "a search for a step's saddles with the learned potential PET-MAD, 3 runs (69 to 81 atoms): 668 to 966 s each on 16 vCPUs (AMD EPYC, Intel Xeon).", "a search for a fragment's poses among spectators with the learned potential PET-MAD (81 atoms): 559 s on 16 vCPUs (AMD EPYC).", "rev-vdW-DF2 search for a saddle and its ends in our DFT code, with the learned potential PET-MAD choosing the steps, 3 runs (81 atoms): 752 to 3,832 s each on 16 vCPUs (AMD EPYC, Intel Xeon).", "r²SCAN+rVV10 single point on a slab in our DFT code, with a search for lower electronic states, 2 runs (76 to 81 atoms): 150 to 290 s each on 16 vCPUs (AMD EPYC, Intel Xeon).", "optB88-vdW single point on a slab in our DFT code, with a search for lower electronic states, 2 runs (76 to 81 atoms): 68 to 72 s each on 16 vCPUs (AMD EPYC).", "RPBE single point on a slab in our DFT code, with a search for lower electronic states, 2 runs (76 to 81 atoms): 35 to 157 s each on 16 vCPUs (AMD EPYC, Intel Xeon).", "rev-vdW-DF2 force constants of an adsorbate by finite differences in our DFT code (81 atoms): 1,089 s on 16 vCPUs (Intel Xeon)."]}